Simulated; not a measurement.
{"formula": "K3Pr2YS6", "space_group": "C2/m", "property": "Bader charges", "method": {"name": "r²SCAN+rVV10, with Bader's analysis of the density", "program": "our DFT code", "known_error": "In our tests on ten compounds of lanthanides with 4f in the core, our DFT code's charge on the lanthanide was 0.03 to 0.08 e higher than VASP's, and no other element's differed by more."}, "notes": ["A Bader charge is not an oxidation state: in a salt it's usually smaller, and in an alloy it also counts how the atoms share the space.", "Our own script averages the atoms' charges, and gives any maximum of the density on a bond between two like atoms of a non-metal or metalloid to those atoms.", "The remaining notes are on the crystal's structure and ground state.", "Pr is calculated as trivalent, with its 4f electrons held in the core, so their moment and levels are left out. Its PAW file is pslibrary's, regenerated with an added f projector that was set by agreement with VASP.", "The gap in r²SCAN+rVV10 is usually too narrow, but the 4f levels that are left out, above all Pr's and Tb's, can really lie inside a wide gap, and make the real one narrower still."], "values": {"mean_charges_e": {"K": 0.81, "Pr": 1.97, "Y": 2.04, "S": -1.4}, "mean_basin_volumes_Å3": {"K": 21.0, "Pr": 19.9, "Y": 14.8, "S": 34.7}}, "structure": {"cell": {"a": 7.183, "b": 12.442, "c": 7.67, "beta": 108.21}, "sites": [["K", "2a", 0, 0, 0], ["K", "4g", 0, 0.3321, 0], ["Pr", "4h", 0, 0.1665, 0.5], ["Y", "2d", 0, 0.5, 0.5], ["S", "4i", 0.247, 0, 0.7097], ["S", "8j", 0.2315, 0.3384, 0.7097]], "relaxed_in": "r²SCAN+rVV10", "starting_structure": "a calculated one from the Alexandria database"}, "ground_state": {"method": "r²SCAN+rVV10", "program": "our DFT code", "energy_above_hull_meV_per_atom": 5, "magnetic_order_without_4f_moments": "none"}, "run_times": {"this_property": ["Our DFT code, r²SCAN+rVV10 single point with Bader charges (12 atoms, 120 k-points): 10 s on 16 vCPUs (Intel Xeon)."]}}